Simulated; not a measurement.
{"formula": "CoIrZn", "space_group": "I4mm", "property": "Bader charges", "method": {"name": "r²SCAN, with Bader's analysis of the density", "program": "our DFT code", "known_error": "In our tests on over 100 crystals, our DFT code's and VASP's mean charges of an element differed by 0.01 e in the median, and by about 0.3 e at most, in perchlorates, where our DFT code's match a calculation with all the electrons."}, "notes": ["A Bader charge is not an oxidation state: in a salt it's usually smaller, and in an alloy it also counts how the atoms share the space.", "Our own script averages the atoms' charges, and gives any maximum of the density on a bond between two like atoms of a non-metal or metalloid to those atoms.", "Electrons between the atoms, as in an electride, count as an atom's unless the density has a maximum there.", "The values leave out spin–orbit coupling.", "The remaining notes are on the crystal's structure and ground state.", "r²SCAN puts the magnetic metals Cr, Fe and Co too low in energy beside many of their compounds, so one that has been made can seem unstable, most of all where that element is among its competing phases.", "r²SCAN can give a metal moments that are too large, or that the real one lacks, and can choose the wrong order."], "values": {"mean_charges_e": {"Co": 0.26, "Ir": -0.62, "Zn": 0.36}, "mean_basin_volumes_Å3": {"Co": 10.7, "Ir": 17.0, "Zn": 10.7}}, "structure": {"cell": {"a": 2.834, "c": 9.575}, "sites": [["Co", "2a", 0, 0, 0], ["Ir", "2a", 0, 0, 0.3392], ["Zn", "2a", 0, 0, 0.6614]], "relaxed_in": "r²SCAN", "starting_structure": "a calculated one from the Alexandria database"}, "ground_state": {"method": "r²SCAN", "program": "our DFT code", "energy_above_hull_meV_per_atom": 101, "magnetic_order": "ferromagnetic"}, "run_times": {"this_property": ["Our DFT code, r²SCAN single point with Bader charges (3 atoms, 6,400 k-points, spin-polarised): 2.2 min on 4 vCPUs (Intel Xeon)."]}}